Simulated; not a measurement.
{"property": "adsorption energy", "adsorbate": "Zr(NMe2)4", "adsorbate_name": "tetrakis(dimethylamido)zirconium", "adsorbate_formula": "C8H24N4Zr", "surface": "a free monolayer of WSe₂", "series": ["Adsorption of compounds of Zr on a free monolayer of WSe₂, changing the ligands", "Adsorption of the compounds M(NMe2)4 on a free monolayer of WSe₂, changing the central atom M", "Adsorption of Zr(NMe2)4 on layered materials, changing the material"], "definition": "The energy of the slab with one adsorbate, less those of the relaxed clean slab and the free adsorbate, so that a negative one means binding. It has no zero-point, thermal or spin–orbit term.", "method": "Plane-wave PAW DFT, with a dipole correction and Gaussian smearing of 0.01 eV, extrapolated to none. r²SCAN+rVV10 relaxed the slabs at a cutoff of 570 eV with a shifted 2×2 mesh. rev-vdW-DF2, RPBE-D3, HSE06-D3 and ωB97M-V are self-consistent single points on those structures, at 510 eV (570 for ωB97M-V). D3 is the dftd3 library's, with zero damping for RPBE and Becke–Johnson damping for HSE06. The free adsorbate is in a box, at Γ, relaxed from a conformer that the learned potential OrbMol chose. The DFT code's cutoffs are the middle of a smooth edge, and its single points have its search for lower electronic states. The slab's runs have no spin, and that with the adsorbate was tested for a magnetic state.", "slab": "The sheet has the bulk crystal's lattice, and one atom is held so that it can't drift. Its cell has 32 Se and 16 W, and one adsorbate on one side, which is 0.66 per nm².", "search": "The learned potential PET-MAD with D3 and another learned potential proposed poses from 240 starts and 48 further moves. DFT took a few steps in 10 trials, and went on to relax 4. The search was for the whole molecule, and didn't look for its reactions, whose products may lie much lower. Starts were put in contact, so a barrier may lie between the gas and a structure here.", "known_errors": "Against 9 measured energies of hydrocarbons, N₂ and CO on graphite or graphene, r²SCAN+rVV10 passed our check. It missed them by 0.01 eV on average (3% of their mean), and changes between like cases by 0.02 eV (7%). The other methods' errors in the energies were 6% in rev-vdW-DF2 and 6% in RPBE-D3. None of those adsorbates had Zr, so this case counts as unchecked. In 76 adsorptions of molecules on silicon and, less often, its oxide and nitride, mostly weak ones, the mean differences from our values corrected to CCSD(T) were 8% (0.05 eV) for r²SCAN+rVV10, 10% for rev-vdW-DF2, 12% for ωB97M-V, 15% for RPBE-D3 and 17% for HSE06-D3. In 70 random cases, two searches that were at least as thorough as this one differed by over 0.05 eV in five (by up to 1.2 eV, or about 50%), and in a sixth only one of them found a minimum with the molecule whole. So a lower structure is missed in a few per cent or more. In 25 cases, 1.3 to 2 times the area moved the energy by 0.02 eV on average (1%), and 0.19 at most. In 27 cases on nine crystalline faces, a slab half as thick again moved it by 0.01 eV on average (1%) and 0.08 at most, but on rutile TiO₂(110) the thickness moved it by up to 0.3 eV (12%).", "adsorption_energy_eV": {"r²SCAN+rVV10": -0.77, "rev-vdW-DF2": -0.66, "RPBE-D3": -0.91, "HSE06-D3": -1.23, "ωB97M-V": -0.93}, "agreement": "The 5 functionals agree on the sign. They span 0.57 eV, or 74% of r²SCAN+rVV10's value.", "log10_of_the_desorption_rate_per_s": {"about": "Only an estimate, which takes the binding energy for the barrier. Its prefactor of 1e16 per second is assumed, and could be off by two or three powers of ten. Each 0.1 eV of error in the energy is about another, and r²SCAN+rVV10 mostly binds too strongly, so the true rate is probably higher, and may lie outside the range. A reaction may come first.", "150 °C": {"r²SCAN+rVV10": 7, "range_over_the_functionals": [1, 8]}, "300 °C": {"r²SCAN+rVV10": 9, "range_over_the_functionals": [5, 10]}}, "in_r²SCAN+rVV10": {"geometry": {"about": "A bond here is a distance within 0.4 Å of the sum of two covalent radii, or 0.3 Å with H.", "binding": "No atom of it is within bonding distance of the surface, and it has no ordinary hydrogen bond.", "pair_that_comes_nearest_to_a_bond_ang": {"adsorbate Zr to surface Se": 4.26}, "height_of_its_lowest_C_over_the_outermost_Se_ang": 3.15, "its_most_changed_bonds_free_and_adsorbed_ang": {"Zr–N": [[2.058, 2.074], [2.058, 2.071], [2.058, 2.053], [2.059, 2.06]]}, "largest_move_in_the_slab_but_for_H_ang": {"Se": 0.01}, "shortest_distance_to_its_periodic_images_ang": 5.91}, "parts_of_the_energy_eV": {"straining_the_slab": 0.0, "straining_the_adsorbate": 0.19, "between_its_periodic_images_without_the_slab": -0.01, "joining_the_two_in_those_shapes": -0.95}, "rVV10's_term_within_the_whole_eV": -0.72, "bader_charges_e": {"net_on_the_adsorbate's_atoms": 0.01}, "dipole_of_the_free_adsorbate_debye": 0.03, "shift_of_the_vacuum_level_on_adsorption_eV": -0.17, "other_relaxed_structures": [{"binding": "Its Zr is near enough to the surface's Se for a long or partial bond.", "closest_bonds": ["adsorbate Zr (which had bonds to 4 N) to surface Se (which had bonds to 3 W), 3.54 Å"], "energy_from_the_same_zero_eV": -0.77}], "structure": {"about": "In Å, from the slab's nearest atom, with z along the outward normal.", "cell_ang": [[13.2, 0.0, 0.0], [-6.6, 11.431, 0.0], [0.0, 0.0, 27.0]], "adsorbate": ["Zr -0.03 3.82 3.83", "C -0.80 1.01 3.70", "N 0.36 1.85 3.43", "C 1.55 1.06 3.23", "H -1.12 0.44 2.82", "H -0.61 0.29 4.51", "H -1.66 1.63 4.02", "H 1.83 0.51 4.14", "H 2.39 1.70 2.94", "H 1.42 0.32 2.43", "C 1.48 6.61 3.16", "N 1.44 5.19 3.37", "C 2.73 4.66 3.78", "H 2.24 6.89 2.42", "H 0.52 6.99 2.80", "H 1.74 7.15 4.09", "H 2.64 3.61 4.09", "H 3.14 5.21 4.63", "H 3.47 4.70 2.96", "C -3.20 3.79 3.16", "N -1.94 4.46 3.35", "C -2.15 5.82 3.82", "H -3.06 2.79 2.74", "H -3.86 4.34 2.47", "H -3.76 3.68 4.10", "H -1.20 6.29 4.09", "H -2.60 6.46 3.04", "H -2.80 5.86 4.70", "C -0.07 2.76 6.81", "N 0.05 3.88 5.90", "C 0.21 5.12 6.62", "H -0.17 1.82 6.27", "H 0.81 2.67 7.47", "H -0.95 2.86 7.47", "H 0.34 5.96 5.94", "H -0.66 5.34 7.27", "H 1.10 5.10 7.28"], "nearest_atoms_of_the_slab": ["Se 0.00 0.00 0.00", "Se -3.29 5.72 0.01", "Se 3.30 5.71 0.00", "Se 1.65 8.58 0.00", "Se -1.64 2.85 0.01", "Se -4.95 2.85 0.00", "Se 3.31 0.00 0.01", "Se 0.00 5.72 0.01", "Se 1.65 2.86 0.02", "Se -3.30 0.00 0.01", "Se 4.95 2.86 0.01", "Se -1.64 8.57 0.01"]}}, "orbital_levels_from_the_vacuum_eV": {"about": "A thin slab's edges differ from a thick crystal's, and may be those of either face. An empty level within 1.2 eV of the vacuum is left out.", "r²SCAN+rVV10": {"clean_slab_over_the_whole_zone": {"highest_filled": -5.35, "lowest_empty": -3.65}, "free_adsorbate": {"highest_filled": -4.71}, "clean_slab_on_the_mesh": {"highest_filled": -5.4, "lowest_empty": -3.58}, "with_the_adsorbate_on_the_mesh": {"highest_filled": -4.5, "lowest_empty": -3.4, "shares_of_those_on_the_adsorbate": [0.99, 0.0]}}, "HSE06": {"clean_slab_over_the_whole_zone": {"highest_filled": -5.48, "lowest_empty": -3.44}, "free_adsorbate": {"highest_filled": -5.35}, "clean_slab_on_the_mesh": {"highest_filled": -5.54, "lowest_empty": -3.36}, "with_the_adsorbate_on_the_mesh": {"highest_filled": -5.09, "lowest_empty": -3.25, "shares_of_those_on_the_adsorbate": [0.98, 0.0]}}}, "runs_below": "They are those on the slab with its adsorbate, and any that ran out of memory. The references' had like inputs, and are left out with their warnings. The first steps were stopped after six on purpose, which the DFT code can call a failure.", "run_times": ["run in the DFT code that needed more memory, 3 runs: 66 to 1,698 s each on 8 vCPUs (AMD EPYC, Intel Xeon).", "relaxations with a learned potential, and not DFT (85 atoms): 27 s on one shared H100.", "search for poses with the learned potential PET-MAD-S 1.6.0 and D3 (85 atoms): 1,100 s on 16 vCPUs (AMD EPYC).", "r²SCAN+rVV10 first steps from several poses in the DFT code, 3 runs (85 atoms): 612 to 1,248 s each on 8 vCPUs (AMD EPYC).", "r²SCAN+rVV10 relaxation, 4 runs (85 atoms): 209 to 1,583 s each on 8 vCPUs (AMD EPYC, Intel Xeon).", "r²SCAN+rVV10 single point, 2 runs (85 atoms): 648 to 739 s each on 16 vCPUs (AMD EPYC, Intel Xeon).", "rev-vdW-DF2 and RPBE single points (85 atoms): 274 s on 8 vCPUs (Intel Xeon).", "HSE06 single point (85 atoms): 822 s on 16 vCPUs (AMD EPYC).", "run in the DFT code that needed more memory: 3,045 s on 16 vCPUs (AMD EPYC).", "ωB97M-V single point (85 atoms): 4,950 s on 32 vCPUs (Intel Xeon)."]}